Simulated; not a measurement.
{"formula": "C15H10O6Zn", "space_group": "P2/c", "property": "band gap", "method": {"name": "HSE06, without phonons or spin–orbit coupling, but for the values that name the coupling", "program": "dft", "known_error": "In our tests on 150 semiconductors to which it gave 1 to 4 eV, HSE06 missed the measured gap by 0.3 eV on average, and was up to about 1 eV too narrow in ionic ones."}, "values": {"band_gap_eV": 3.53, "gap_type": "direct", "valence_top_at": "Γ", "conduction_bottom_at": "Γ", "least_direct_gap_eV": 3.53, "band_gap_with_spin_orbit_eV": 3.53}, "structure": {"cell": {"a": 14.415, "b": 6.365, "c": 6.894, "beta": 103.81}, "sites": [["Zn", "2e", 0, 0.1878, 0.25], ["H", "4g", 0.0287, 0.4073, 0.8606], ["H", "4g", 0.172, 0.4689, 0.1417], ["H", "4g", 0.3019, 0.0885, 0.4778], ["H", "4g", 0.3323, 0.3682, 0.7559], ["H", "4g", 0.461, 0.0704, 0.0961], ["C", "2f", 0.5, 0.4757, 0.25], ["C", "4g", 0.1309, 0.0863, 0.9778], ["C", "4g", 0.2272, 0.1804, 0.052], ["C", "4g", 0.2356, 0.3834, 0.1315], ["C", "4g", 0.309, 0.0683, 0.0406], ["C", "4g", 0.3248, 0.4735, 0.1969], ["C", "4g", 0.3985, 0.1581, 0.1088], ["C", "4g", 0.4073, 0.3617, 0.1875], ["O", "2e", 0, 0.497, 0.25], ["O", "2f", 0.5, 0.6685, 0.25], ["O", "4g", 0.0574, 0.1907, 0.9892], ["O", "4g", 0.1259, 0.0952, 0.4014]], "relaxed_in": "r²SCAN+rVV10", "starting_structure": "a measured one from the Crystallography Open Database"}, "ground_state": {"method": "r²SCAN+rVV10", "program": "dft", "energy_above_hull_meV_per_atom": 181, "band_gap_eV": 2.72, "magnetic_order": "none"}, "notes_on_the_results": {"notes": ["Spin–orbit coupling doesn't change the gap in r²SCAN on this structure, and so is taken not to change HSE06's.", "The remaining notes are on the crystal's structure and ground state.", "Its volume ends 5% smaller than in the measured structure from which it began. The calculation leaves out thermal and zero-point expansion."]}, "run_times": {"this_property": ["HSE06 single point with band energies (64 atoms, 18 k-points, bands at 6 k-points): 43 s on 32 vCPUs (AMD EPYC).", "r²SCAN single point, 2 runs (64 atoms): 10 s (18 k-points) and 19 s (72 k-points) on 16 vCPUs (AMD EPYC).", "r²SCAN single point with band energies, 2 runs (64 atoms, 18 k-points): 13 s (bands at 11 k-points) and 28 s (bands at 69 k-points) on 16 vCPUs (AMD EPYC).", "r²SCAN+SOC single point with band energies (64 atoms, 18 k-points, with a search for the band edges over many further k-points): 33 s on 16 vCPUs (AMD EPYC).", "Together these used 50 vCPU-minutes.", "Of these, the runs added for a study of the band edges with spin–orbit coupling (methods run: r²SCAN, r²SCAN+SOC) used 27 vCPU-minutes.", "A calculation may also rest on runs that weren't added for it."]}}